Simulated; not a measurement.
{"material": "amorphous SiO₂/largely crystalline HfO₂ with an oxide layer of 50% Ac and 50% Sn", "family": "dipole layers between amorphous silica and largely crystalline hafnia", "design": {"dopant": "Ac", "codopant": "Sn", "share": 50}, "added_cations_1e14_per_cm2": {"Ac": 3.63, "Sn": 3.63}, "method": "Learned potentials made this structure. NEP89 quenched the two films, and PET-MAD relaxed them, and then, with every mass set to 25 u, melted the middle of the stack at 5000 K, held it at 3200 K for 4.5 ps, cooled it to 1400 K in 9 ps and then to 100 K, and relaxed it. r²SCAN at 500 eV (PAW, Γ point, dipole correction) then relaxed it for up to 12 steps, towards 0.12 eV/Å. Atoms tagged 0 stayed where the potentials put them, and those tagged 2 moved as one body. The undoped stacks' and crystalline oxides' values were calculated beforehand in the DFT code, with the same PAW files. A threshold shift is the vacuum step of a blank, which is the same stack with a layer of HfO₂, less this stack's.", "check_against_measurements": "This method missed its check: for six elements, differences between mean shifts were 0.32 V off, where 0.25 was allowed and predicting no change gives 0.44. That supports a large change's direction, and not its size. The other quantities are unchecked. No measured shift was compared for Ac. No measured shift was compared for Sn.", "limits": "There is no silicon channel, gate metal or fixed charge, and the layer was put at the interface by hand. The potentials have no explicit long-range electrostatics. PET-MAD's energies favour large dipoles more than r²SCAN's do, so it probably exaggerates differences between layers. The slab's free faces can set its gap. The melt's height is fixed by an assumed volume for each oxide, which the added thickness mostly repeats.", "note": "This is one small glass. Its step scatters from glass to glass by 0.6 to 1.2 V, depending on the layer, so only the mean of many is a prediction. A state's shares are as the DFT code divides it among the atoms, and another division would give other shares.", "zero_of_the_shifts": "The blank only adds HfO₂ to HfO₂, which should shift nothing, yet its vacuum step lies 0.26 ± 0.05 V from that of the stack with no layer, for an unknown cause. So the zero of these shifts is unsure by about that much, and those from the blank were mostly more negative than the measured ones.", "threshold_shift_of_all_cells_V": {"mean": -0.503, "standard_error": 0.077, "cells": 111, "mean_from_the_stack_with_no_layer": -0.244}, "r2SCAN": {"vacuum_step_hafnia_less_silica_eV": -1.286, "slab_gap_eV": 3.233, "highest_filled_state_shares": {"O": 0.93, "Si": 0.01, "Hf": 0.02, "Sn": 0.0, "Ac": 0.04}, "lowest_empty_state_shares": {"O": 0.59, "Si": 0.03, "Hf": 0.07, "Sn": 0.28, "Ac": 0.03}, "threshold_shift_V": -0.322, "largest_force_left_eV_per_angstrom": 0.383, "dopants": {"Ac": {"effective_coordination_number": 5.45, "oxygen_bond_angstrom": 2.552, "share_of_its_oxygens_on_Si": 0.45, "share_of_its_oxygens_on_Hf": 0.65}, "Sn": {"effective_coordination_number": 5.1, "oxygen_bond_angstrom": 2.048, "share_of_its_oxygens_on_Si": 0.33, "share_of_its_oxygens_on_Hf": 0.67}}, "Si_O_Si_bridges": 42, "oxygens_on_one_Si": 12, "O_O_bonds": 0}, "structure_from_the_learned_potentials": {"cell_angstrom": [10.5, 10.5, 30.0], "elements": "O O O Si O Si O Si O O O Si Si O Si O Si O O Si O O O Si Si O O O Si Si O Si O Si O Si O Si O Si O O Si O Si O O O O Si O O O O O O O O O O Si O Si O Si O O O O O Si O Hf Hf O Hf O O O O O O Hf O Hf Hf O Hf O Hf O O O O O Hf Hf Hf O O Hf O Hf O O O O Hf Hf O O O Hf O O O Hf O O Hf O O O Hf O O O O O O Hf O Hf O O O Hf O O Hf O O Hf O O O O Sn Ac Ac O O O Ac Ac O O O O O Sn O Sn O O Sn", "tags": "1110100110100011111010010000001110010101011001001011010100111100100011102221121221221211112211121112121211212121221211222122212121112122121212211111111111111111111111", "positions_angstrom": [[2.672, 6.086, 10.327], [5.933, 1.01, 14.287], [4.663, 0.11, 10.047], [3.048, 6.274, 8.718], [7.316, 6.179, 11.871], [3.704, 4.766, 6.252], [3.866, 1.414, 7.763], [3.605, 9.836, 11.007], [0.486, 9.572, 12.692], [5.513, 8.206, 5.638], [9.148, 6.367, 15.962], [8.765, 9.824, 6.57], [5.03, 0.634, 8.58], [2.208, 0.648, 5.814], [1.299, 8.515, 13.625], [3.991, 8.28, 11.363], [5.634, 7.179, 9.237], [8.875, 8.194, 11.641], [8.881, 1.815, 9.94], [8.962, 6.721, 6.762], [6.362, 6.602, 14.653], [8.94, 5.704, 8.041], [10.147, 10.12, 5.726], [3.163, 6.898, 11.671], [7.987, 1.631, 8.557], [7.657, 6.452, 5.791], [0.04, 3.918, 9.198], [5.44, 9.821, 7.688], [5.764, 9.775, 6.081], [8.961, 4.293, 8.838], [3.529, 0.17, 12.379], [7.326, 7.802, 11.58], [0.958, 1.468, 9.346], [3.611, 1.467, 6.162], [2.461, 5.691, 5.649], [6.301, 8.154, 14.315], [8.666, 0.412, 7.76], [0.179, 6.234, 15.216], [1.766, 6.825, 7.896], [0.964, 10.354, 9.366], [6.324, 6.992, 7.835], [7.924, 4.403, 10.13], [4.426, 4.345, 12.872], [6.371, 1.542, 8.63], [6.106, 6.777, 6.23], [8.636, 0.13, 12.506], [8.414, 3.063, 7.908], [5.112, 5.533, 5.826], [2.222, 9.777, 10.192], [1.471, 6.856, 6.287], [6.59, 8.099, 10.168], [10.151, 9.887, 10.226], [4.819, 0.511, 5.486], [4.146, 5.947, 12.57], [8.879, 8.308, 7.166], [5.585, 5.7, 9.948], [3.632, 4.993, 7.873], [3.628, 3.132, 5.84], [1.974, 7.379, 12.658], [10.348, 4.94, 14.253], [9.661, 9.625, 11.753], [6.479, 8.534, 12.745], [1.202, 9.896, 6.232], [1.726, 8.403, 5.753], [6.654, 5.003, 10.912], [1.096, 9.805, 7.837], [4.09, 7.516, 8.916], [7.354, 10.024, 5.754], [0.178, 7.69, 14.457], [3.116, 3.506, 12.666], [10.423, 2.476, 10.112], [10.402, 6.494, 6.02], [4.172, 9.367, 24.08], [9.428, 9.362, 24.092], [5.318, 0.614, 24.514], [2.999, 9.22, 20.358], [1.736, 4.17, 20.867], [0.392, 2.362, 22.696], [8.459, 0.53, 16.334], [5.644, 5.866, 22.695], [5.314, 4.117, 24.51], [4.276, 7.592, 20.732], [4.168, 5.864, 24.08], [8.174, 2.362, 22.509], [5.97, 0.56, 18.801], [1.509, 0.614, 22.978], [7.027, 7.633, 20.831], [5.195, 2.544, 15.812], [1.651, 5.834, 18.871], [8.28, 5.804, 20.385], [0.395, 9.364, 22.697], [8.169, 5.866, 22.509], [2.182, 0.601, 20.721], [1.785, 2.633, 18.8], [4.231, 4.285, 20.328], [1.504, 7.613, 22.974], [5.736, 3.926, 19.065], [2.992, 2.489, 20.383], [9.547, 4.053, 20.694], [2.878, 0.619, 24.453], [8.835, 2.417, 16.538], [0.071, 7.609, 24.508], [3.122, 5.975, 20.308], [5.314, 7.615, 24.511], [7.129, 2.38, 18.736], [4.75, 3.93, 17.258], [8.132, 0.615, 24.471], [5.737, 7.678, 19.174], [4.169, 2.364, 24.082], [3.433, 1.636, 15.142], [2.917, 5.861, 22.491], [6.742, 5.733, 19.067], [1.505, 4.112, 22.975], [2.923, 9.375, 22.492], [9.545, 0.528, 19.988], [5.649, 9.367, 22.701], [8.434, 2.327, 20.321], [7.035, 3.987, 20.834], [2.874, 4.116, 24.448], [9.426, 2.36, 24.092], [0.389, 5.861, 22.692], [1.698, 7.585, 20.821], [8.129, 7.615, 24.466], [6.76, 4.115, 22.991], [0.071, 4.111, 24.51], [9.616, 2.753, 18.468], [2.922, 2.362, 22.492], [4.877, 8.728, 14.836], [2.875, 7.616, 24.443], [4.634, 9.562, 19.19], [0.429, 7.487, 19.04], [7.269, 9.326, 18.749], [9.423, 5.86, 24.091], [7.147, 3.438, 16.019], [8.128, 4.114, 24.465], [8.178, 9.372, 22.51], [0.435, 4.185, 19.235], [0.075, 0.611, 24.512], [9.849, 8.627, 17.672], [6.764, 0.616, 22.995], [7.046, 0.61, 20.811], [5.648, 2.364, 22.702], [6.759, 7.615, 22.992], [0.275, 2.173, 16.117], [6.337, 7.543, 17.165], [8.776, 2.361, 14.319], [0.222, 2.664, 11.659], [8.364, 9.436, 20.457], [0.666, 0.602, 17.972], [7.847, 4.741, 14.12], [1.605, 6.034, 15.946], [4.195, 6.483, 18.503], [1.776, 9.05, 18.742], [1.111, 2.782, 13.782], [4.113, 6.183, 16.144], [9.632, 5.804, 18.833], [2.272, 9.36, 14.605], [4.704, 1.944, 19.568], [5.878, 4.044, 11.989], [4.946, 4.201, 14.429], [4.002, 10.448, 14.273], [9.516, 7.775, 20.435], [7.884, 0.53, 14.302], [7.612, 8.953, 14.987], [5.514, 0.982, 16.985], [8.205, 8.04, 16.757]]}, "structure_after_r2SCAN": {"cell_angstrom": [10.5, 10.5, 30.0], "elements": "O O O Si O Si O Si O O O Si Si O Si O Si O O Si O O O Si Si O O O Si Si O Si O Si O Si O Si O Si O O Si O Si O O O O Si O O O O O O O O O O Si O Si O Si O O O O O Si O Hf Hf O Hf O O O O O O Hf O Hf Hf O Hf O Hf O O O O O Hf Hf Hf O O Hf O Hf O O O O Hf Hf O O O Hf O O O Hf O O Hf O O O Hf O O O O O O Hf O Hf O O O Hf O O Hf O O Hf O O O O Sn Ac Ac O O O Ac Ac O O O O O Sn O Sn O O Sn", "tags": "1110100110100011111010010000001110010101011001001011010100111100100011102221121221221211112211121112121211212121221211222122212121112122121212211111111111111111111111", "positions_angstrom": [[2.692, 6.054, 10.326], [5.983, 0.915, 14.097], [4.676, 0.084, 10.04], [3.048, 6.274, 8.718], [7.374, 6.155, 11.849], [3.704, 4.766, 6.252], [3.866, 1.414, 7.763], [3.625, 9.781, 10.983], [0.516, 9.544, 12.631], [5.513, 8.206, 5.638], [9.113, 6.453, 15.894], [8.765, 9.824, 6.57], [5.03, 0.634, 8.58], [2.208, 0.648, 5.814], [1.327, 8.5, 13.577], [4.019, 8.227, 11.348], [5.637, 7.168, 9.238], [8.918, 8.143, 11.599], [8.892, 1.797, 9.925], [8.962, 6.721, 6.762], [6.364, 6.505, 14.501], [8.94, 5.704, 8.041], [10.147, 10.12, 5.726], [3.205, 6.841, 11.678], [7.987, 1.631, 8.557], [7.657, 6.452, 5.791], [0.04, 3.918, 9.198], [5.44, 9.821, 7.688], [5.764, 9.775, 6.081], [8.961, 4.293, 8.838], [3.517, 0.111, 12.356], [7.365, 7.77, 11.531], [0.984, 1.458, 9.376], [3.611, 1.467, 6.162], [2.461, 5.691, 5.649], [6.349, 8.069, 14.222], [8.666, 0.412, 7.76], [0.166, 6.322, 15.311], [1.766, 6.825, 7.896], [0.993, 10.343, 9.36], [6.324, 6.992, 7.835], [7.939, 4.38, 10.115], [4.548, 4.272, 12.864], [6.371, 1.542, 8.63], [6.106, 6.777, 6.23], [8.647, 0.096, 12.365], [8.414, 3.063, 7.908], [5.112, 5.533, 5.826], [2.243, 9.733, 10.169], [1.471, 6.856, 6.287], [6.634, 8.085, 10.122], [10.172, 9.84, 10.163], [4.819, 0.511, 5.486], [4.161, 5.867, 12.586], [8.879, 8.308, 7.166], [5.603, 5.699, 9.964], [3.632, 4.993, 7.873], [3.628, 3.132, 5.84], [2.017, 7.334, 12.661], [10.571, 4.912, 14.478], [9.694, 9.576, 11.683], [6.456, 8.484, 12.653], [1.202, 9.896, 6.232], [1.726, 8.403, 5.753], [6.693, 4.994, 10.909], [1.096, 9.805, 7.837], [4.09, 7.516, 8.916], [7.354, 10.024, 5.754], [0.193, 7.692, 14.391], [3.28, 3.372, 12.668], [10.422, 2.473, 10.094], [10.402, 6.494, 6.02], [4.809, 9.011, 23.757], [10.065, 9.006, 23.769], [5.955, 0.258, 24.191], [3.523, 8.853, 20.025], [2.358, 3.802, 20.564], [1.029, 2.006, 22.372], [8.61, 0.175, 16.189], [6.281, 5.51, 22.372], [5.951, 3.76, 24.186], [4.849, 7.272, 20.48], [4.805, 5.507, 23.756], [8.811, 2.006, 22.186], [6.501, 0.254, 18.535], [2.146, 0.258, 22.654], [7.681, 7.325, 20.537], [5.34, 2.389, 15.739], [2.319, 5.4, 18.523], [8.948, 5.485, 20.016], [1.032, 9.007, 22.374], [8.806, 5.509, 22.185], [2.793, 0.25, 20.409], [2.405, 2.28, 18.473], [4.863, 3.957, 20.061], [2.141, 7.256, 22.65], [6.329, 3.654, 18.739], [3.606, 2.146, 20.059], [10.176, 3.73, 20.42], [3.515, 0.262, 24.129], [9.004, 2.091, 16.512], [0.708, 7.252, 24.184], [3.69, 5.619, 20.024], [5.951, 7.258, 24.187], [7.757, 2.016, 18.403], [4.949, 3.658, 17.19], [8.769, 0.258, 24.147], [6.29, 7.366, 18.969], [4.806, 2.007, 23.758], [3.547, 1.47, 15.216], [3.554, 5.504, 22.167], [7.369, 5.452, 18.744], [2.142, 3.756, 22.651], [3.56, 9.018, 22.169], [10.185, 0.18, 19.751], [6.286, 9.011, 22.377], [9.054, 1.986, 20.038], [7.649, 3.634, 20.484], [3.512, 3.759, 24.125], [10.063, 2.003, 23.768], [1.026, 5.505, 22.368], [2.263, 7.214, 20.456], [8.766, 7.258, 24.142], [7.397, 3.758, 22.668], [0.708, 3.755, 24.186], [10.193, 2.362, 18.262], [3.559, 2.005, 22.168], [4.945, 8.651, 14.8], [3.512, 7.26, 24.119], [5.214, 9.266, 18.983], [1.043, 7.101, 18.358], [7.856, 9.051, 18.496], [10.06, 5.504, 23.768], [7.36, 3.326, 16.147], [8.765, 3.757, 24.142], [8.815, 9.015, 22.186], [1.047, 3.805, 18.942], [0.712, 0.255, 24.189], [10.309, 8.528, 17.365], [7.401, 0.259, 22.671], [7.672, 0.258, 20.498], [6.285, 2.008, 22.378], [7.396, 7.259, 22.669], [0.421, 1.858, 15.893], [6.599, 7.552, 16.949], [8.782, 2.215, 14.325], [0.177, 2.7, 11.636], [9.059, 9.076, 20.144], [1.24, 0.279, 17.561], [7.989, 4.686, 14.219], [1.432, 6.411, 16.323], [4.826, 6.105, 18.331], [2.425, 8.645, 18.314], [1.212, 2.672, 13.698], [4.38, 6.092, 16.092], [10.252, 5.348, 18.446], [2.309, 9.34, 14.56], [5.378, 1.652, 19.372], [5.952, 4.003, 11.96], [5.118, 4.1, 14.411], [4.086, 10.357, 14.21], [10.116, 7.389, 19.882], [7.914, 0.412, 14.162], [7.711, 8.862, 14.751], [5.859, 0.788, 16.795], [8.473, 8.28, 16.596]]}, "run_times": ["melt and quench of 2 cells with the learned potential PET-MAD, 64 runs (166 atoms): 2,729 to 7,114 s each on 4 vCPUs (AMD EPYC, Intel Xeon).", "r²SCAN relaxation, 127 runs (166 atoms): 375 to 3,554 s each on 16 vCPUs (AMD EPYC, Intel Xeon).", "HSE06 single point, 3 runs (166 atoms): 745 to 1,917 s each on 16 vCPUs (AMD EPYC, Intel Xeon)."]}